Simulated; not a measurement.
{"formula": "CaMn2As2", "space_group": "P-3m1", "property": "magnetic ordering temperature, exchange couplings and magnons", "method": {"name": "r²SCAN linear response, with a classical Monte Carlo", "program": "The DFT code and UppASD 6.0.2"}, "notes": ["These values belong to the calculated collinear order, which may well not be the real one, and another order would have others.", "The spins are turned slightly, with all the electrons free to relax, and the energy is mapped on E = −Σ J e·e over pairs of unit vectors, so a positive J favours parallel spins.", "The model leaves out anisotropy, which can hold a collinear order against a small gain.", "The Curie–Weiss temperature is much rougher than an ordering temperature, and can have the wrong sign where couplings compete.", "A coupling's neighbours are the number of such pairs that an atom of its first site has, on average.", "With the same couplings, quantum spins S would have mean-field and Curie–Weiss temperatures (S + 1)/S times as large as these classical ones.", "The remaining notes are on the crystal's structure and ground state.", "A non-collinear magnetic order, of which none was calculated, may be lower.", "r²SCAN can choose the wrong magnetic order, or give one to a crystal that really has none."], "caution": "Some of these results are doubtful; see the notes after them.", "structure": {"cell": {"a": 4.225, "c": 6.968}, "sites": [["Ca", "1a", 0, 0, 0], ["Mn", "2d", "1/3", "2/3", 0.3797], ["As", "2d", "1/3", "2/3", 0.7414]], "relaxed_in": "r²SCAN", "starting_structure": "a calculated one from the Materials Project"}, "values": {"neel_temperature_K": null, "mean_field_temperature_K": null, "curie_weiss_temperature_K": -1780, "model_keeps_the_order": false, "magnon_bandwidth_meV": null, "mean_spins_with_what_they_induce_μB": {"Mn": 4.64}, "chief_couplings": [{"pair": "Mn–Mn", "distance_Å": 2.96, "neighbours": 3, "spins": "opposed", "J_meV": -83.8}, {"pair": "Mn–Mn", "distance_Å": 4.22, "neighbours": 6, "spins": "parallel", "J_meV": -25.8}, {"pair": "Mn–Mn", "distance_Å": 5.16, "neighbours": 3, "spins": "opposed", "J_meV": -5.5}, {"pair": "Mn–Mn", "distance_Å": 5.83, "neighbours": 3, "spins": "opposed", "J_meV": -2.3}, {"pair": "Mn–Mn", "distance_Å": 7.2, "neighbours": 3, "spins": "opposed", "J_meV": -3.8}]}, "measured": ["The measured magnetic order is antiferromagnetic, down to 1.8 K, by magnetic susceptibility, on a single crystal (Sangeetha et al., arXiv:1605.02052, 2016).", "The measured Néel temperature is 62 ± 3 K, by heat capacity, on a single crystal (Sangeetha et al., arXiv:1605.02052, 2016).", "A real order can be non-collinear, or repeat over a longer distance than any of the few arrangements that are calculated."], "ground_state": {"method": "r²SCAN", "program": "dft", "energy_above_hull_meV_per_atom": 0, "magnetic_order": "antiferromagnetic"}, "notes_on_the_results": {"notes": ["In this calculation it is an insulator, with a gap of 0.39 eV. That is judged on a k-mesh, between whose points so narrow a gap may close.", "All of one atom's couplings add up to: Mn +133 meV. In such a sum each counts as positive where it favours this order. The model fades them out between 7 and 14 Å, and each sum is of the faded ones, though the chief couplings are given whole. In the model, parallel spins lie 297 meV per spin above this order, with the structure held.", "Cooled in UppASD, the model ends in a spiral or canted state, 4.9 meV per spin below this order. That gain is 6.8% of the cooled state's energy. In that state the Mn–Mn pairs at 2.96 Å that are opposed in this order have a mean cosine of −0.60, and the Mn–Mn pairs at 4.22 Å that are parallel in this order have a mean cosine of +0.05.", "In a classical Monte Carlo (UppASD) the cooled state orders at 50 K, against 550 K in mean field. Since that state isn't the collinear order that was calculated, neither of its temperatures is given as a value. Couplings from small turns may not hold so far from the calculated order, so they suggest only that turning some spins would lower it. Many other orders have almost the same energy, and the order in which the simulated sample began may only be frozen in, so the Monte Carlo's figure is an upper bound.", "The response is on a k-mesh of 288 points, with a smearing of 0.05 eV.", "For Cr, Mn, Fe and Ni, r²SCAN's couplings are usually too strong (judging by Alaei et al., arXiv:2504.15764). Classical spins order too low, which partly hides that in the temperature.", "The remaining notes are on the crystal's structure and ground state.", "Learned potentials relaxed some other structures of this formula and put them higher, and DFT didn't calculate them, so one may still be lower.", "In rougher runs, whose k-points may differ, another magnetic order has nearly the lowest one's energy, and a gap in r²SCAN that is about 0.6 eV wider.", "Without a U, the gap in r²SCAN of a compound with moments on an open d shell can be several times too narrow."]}, "run_times": {"this_property": ["r²SCAN single point (5 atoms, 196 k-points, spin-polarised, light settings): 9 s on 4 vCPUs (AMD EPYC).", "r²SCAN single point with exchange couplings (5 atoms, 288 k-points, spin-polarised): 12 min on 4 vCPUs (Intel Xeon).", "UppASD, classical Heisenberg Monte Carlo temperature scan with the model's ground state (2 spins and 217 couplings per cell, supercells of some thousands of spins): 9.5 min on 2 vCPUs (AMD EPYC).", "Together these used 68 vCPU-minutes."]}}